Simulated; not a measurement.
{"formula": "C6H7ClO3", "space_group": "Pnma", "property": "effective masses", "method": {"name": "r²SCAN+rVV10 without spin–orbit coupling or phonons, as the bare bands' conductivity masses, averaged over each edge's carriers at 300 K", "program": "The DFT code and BoltzTraP2 26.3.1"}, "notes": ["A carrier's mass is the harmonic mean over directions.", "The distance to the next band is the least at one k-point, among the states within 0.1 eV of the edge.", "A density-of-states mass gives the effective density of states at 300 K, and can lie under the conductivity mass where a band isn't parabolic.", "Values are capped at 50 mₑ. A heavier mass is only rough, and the interpolation's noise can make it far too light.", "The remaining notes are on the crystal's structure and ground state.", "In a crystal of molecules, the gap in r²SCAN+rVV10 was typically 35 to 45% narrower than by G₀W₀ in our tests."], "values": {"electron_mass_mₑ": 9.0, "electron_masses_by_direction_mₑ": {"along c": 4.9, "along b": 13, "along a": 20}, "electron_density_of_states_mass_mₑ": 7.9, "effective_density_of_conduction_states_at_300_K_per_cm3": 5.6e+20, "conduction_bottom_at": "Γ", "distance_to_the_next_conduction_band_eV": 0.0, "hole_mass_mₑ": 11, "hole_masses_by_direction_mₑ": {"along b": 3.7, "along a": "over 50", "along c": "over 50"}, "hole_density_of_states_mass_mₑ": 13, "effective_density_of_valence_states_at_300_K_per_cm3": 1.1e+21, "valence_top_at": "Γ", "distance_to_the_next_valence_band_eV": 0.0}, "structure": {"cell": {"a": 9.607, "b": 6.361, "c": 11.071}, "sites": [["C", "4c", 0.0681, 0.25, 0.0417], ["C", "4c", 0.1095, 0.25, 0.2664], ["C", "4c", 0.1255, 0.25, 0.9243], ["C", "4c", 0.1564, 0.25, 0.1397], ["C", "4c", 0.2709, 0.25, 0.9126], ["C", "4c", 0.35, 0.25, 0.0141], ["H", "4c", 0.0912, 0.25, 0.7529], ["H", "4c", 0.1981, 0.25, 0.3275], ["H", "4c", 0.3191, 0.25, 0.8241], ["H", "4c", 0.3743, 0.25, 0.5117], ["H", "4c", 0.4627, 0.25, 0.0147], ["H", "8d", 0.0443, 0.1122, 0.2834], ["O", "4c", 0.0385, 0.25, 0.833], ["O", "4c", 0.2941, 0.25, 0.1237], ["O", "4c", 0.4308, 0.25, 0.437], ["Cl", "4c", 0.1831, 0.25, 0.6033]], "relaxed_in": "r²SCAN+rVV10", "starting_structure": "a measured one from the Crystallography Open Database"}, "ground_state": {"method": "r²SCAN+rVV10", "program": "dft", "energy_above_hull_meV_per_atom": 224, "magnetic_order": "none"}, "notes_on_the_results": {"notes": ["Holes, whose edge lies at Γ: 3.68 mₑ along b, 160 along a and 410 along c, with a harmonic mean of 10.7. Their density-of-states mass, with all bands and valleys, is 12.7 mₑ. At the edge's own wavevector, the next band lies 0.01 eV lower. Among the states within 0.1 eV of the edge, that vertical distance falls to zero.", "The remaining notes are on the crystal's structure and ground state.", "Its volume ends 5% smaller than in the measured structure from which it began. The calculation leaves out thermal and zero-point expansion."], "on_the_method": {"known_error": "We have no test on crystals of molecules or on bands as narrow as its electrons' and holes', whose masses depend strongly on the functional, and whose real carriers often hop as small polarons."}}, "run_times": {"this_property": ["r²SCAN+rVV10 single point with band energies, 6 runs (68 atoms, 12 k-points): from 7 s (bands at 1 k-point) to 60 s (bands at 320 k-points) on 16 vCPUs (AMD EPYC), summing to 3.2 min.", "BoltzTraP2, band interpolation and Boltzmann transport (68 atoms, 8 bands, 258 irreducible k-points): 6 s on 4 vCPUs (Intel Xeon).", "Together these used 51 vCPU-minutes."]}}